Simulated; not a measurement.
{"formula": "AgPdRhF6", "space_group": "P4_2nm", "property": "lattice thermal conductivity", "of": {"temperature_K": 300}, "method": {"name": "harmonic phonons by finite displacements in r²SCAN", "program": "Our DFT code for the forces and phonopy 4.13 for the interpolation, with our own scripts for the force constants and sums", "known_error": "In our tests of r²SCAN, 11 of 136 crystals with a measured structure had an imaginary mode, and in 7 crystals whose lowest mode was at 20i to 73i cm⁻¹, VASP's lay within 9 cm⁻¹ of it."}, "notes": ["Its magnetic state has less symmetry than its space group, as has any distortion that comes with it, which can split modes, and where it makes two kinds of one named point, the softer is listed.", "The remaining notes are on the crystal's structure and ground state.", "r²SCAN can choose the wrong magnetic order, or give one to a crystal that really has none."], "caution": "Some of these results are doubtful; see the notes after them.", "structure": {"cell": {"a": 5.005, "c": 10.162}, "sites": [["Ag", "2a", 0, 0, 0], ["Pd", "2a", 0, 0, 0.3292], ["Rh", "2a", 0, 0, 0.6656], ["F", "4c", 0.1763, 0.1763, 0.5123], ["F", "4c", 0.1914, 0.1914, 0.8109], ["F", "4c", 0.2184, 0.2184, 0.1719]], "relaxed_in": "r²SCAN", "starting_structure": "a calculated one from the Alexandria database"}, "values": {"conductivity_W_per_m_K": null}, "ground_state": {"method": "r²SCAN", "program": "our DFT code", "energy_above_hull_meV_per_atom": 41, "magnetic_order": "antiferromagnetic"}, "notes_on_the_results": {"notes": ["No conductivity was calculated, since the Boltzmann equation needs every phonon to be real.", "There are imaginary modes at 1 of the 8 wavevectors that were calculated. The lowest calculated mode is 40i cm⁻¹ at Γ. It has 100% of its kinetic energy on F, and moves the atoms mostly perpendicular to c. F moves furthest. So the crystal would distort at 0 K, unless zero-point motion prevents it. Heat can make such a structure stable, which harmonic phonons can't show.", "The remaining notes are on the crystal's structure and ground state.", "Without a U, the gap in r²SCAN of a compound with moments on an open d shell can be several times too narrow."]}, "run_times": {"this_property": ["Our DFT code, r²SCAN single point, 245 runs (spin-polarised): from 40 s (36 atoms, 96 k-points) to 6.5 min (72 atoms, 48 k-points) on 16 vCPUs, summing to 11 h.", "Our DFT code, PBEsol+U single point, 4 runs (36 atoms, spin-polarised): from 9 s (24 k-points) to 81 s (96 k-points) on 16 vCPUs, summing to 3.2 min.", "Our DFT code, PBEsol+U search for the lowest filling of the orbitals (36 atoms, 4 k-points, spin-polarised, light settings): 2.8 min on 4 vCPUs (Intel Xeon).", "Our DFT code, PBEsol+U relaxation (36 atoms, 32 k-points, spin-polarised, 8 steps): 1.8 min on 16 vCPUs (Intel Xeon).", "Our DFT code, PBEsol+U single point with band energies, 3 runs (36 atoms, 84 k-points, spin-polarised): from 71 s (bands at 20 k-points) to 2.1 min (bands at 95 k-points) on 16 vCPUs (Intel Xeon), summing to 5.2 min.", "Our DFT code, PBEsol+U DFPT permittivity and Born charges with their ground state (36 atoms, 84 k-points, further k-points of its own for the field's response, spin-polarised): 6.9 min on 16 vCPUs (AMD EPYC).", "phonopy, phonon spectrum and thermal properties from given force constants (18 atoms): 6 s on 4 vCPUs (AMD EPYC).", "phonopy, phonon density of states from given force constants (18 atoms): 3 s on 4 vCPUs (AMD EPYC).", "Together these used 188 vCPU-hours."]}}